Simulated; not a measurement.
{"stack_from_the_bottom_up": "Ru(0001) | OsAl(110)", "subject": "The electrical resistance and the adhesion of a clean, sharp join of two conductors, as at the floor of a via in a chip's wiring.", "series": ["Sharp joins with Ru(0001) (what changes is the other conductor, and with it the match of the lattices)", "Sharp joins with OsAl(110) (what changes is the other conductor, and with it the match of the lattices)"], "method": {"structure": "Plane-wave PAW r²SCAN in our DFT code, at 0 K, with a smooth cutoff centred on 540 eV and no spin–orbit coupling. The slab has 100 atoms and 63 Å², with vacuum beyond it and a dipole correction. Its crystals share one plane lattice, at which each bulk was relaxed along the normal. Each lead's outer planes keep that bulk's spacing, and the upper ones move as one block. The rest was relaxed with 14 k-points in the plane and 0.2 eV of Gaussian smearing, without spin.", "search": "The learned potentials PET-MAD-XS and PET-MAD proposed forms, in 360 relaxations and short anneals. Those varied each crystal's translation and twin, and the number of each lead's atoms at its face (by whole formula units), which come from or go to its bulk. 2 of 2 independent searches ended within 0.01 J/m² of PET-MAD's lowest. r²SCAN relaxed 3 forms, and the lowest that kept both leads' crystals whole is given. The faces, their terminations and orientation, and the repeat were chosen, and not searched. The interfaces were kept sharp, so mixing and reaction weren't tried.", "resistance": "Landauer transmission at zero bias between two semi-infinite perfect crystals, from plane-wave PAW DFT in our DFT code, in r²SCAN, PBEsol, LAK (the meta-GGA of Lebeda, Aschebrock and Kümmel) and PBEsol+SOC (with spin–orbit coupling), all on one structure. The junction's potential comes from a slab of 200 atoms, with about 15 Å or more of each crystal, k-points that span 38 Å or more, a Gaussian smearing of 0.1 eV and no search for lower electronic states. Each crystal's potential comes from a bulk run of its own. The plane waves fade out smoothly around 540 eV in r²SCAN, 360 eV in PBEsol, 570 eV in LAK and 360 eV in PBEsol+SOC. The conductance per area, G, is averaged over the electrons' energies at 300 K, with the atoms at rest, and is summed over 74 inequivalent k-points in r²SCAN, on a fixed mesh of 18×8. With G₁ and G₂ the perfect crystals' ballistic conductances, the specific resistance is 1/G − (1/G₁ + 1/G₂)/2, a formula that takes the arriving electrons' directions to be randomised. 1 fΩ m² is 10⁻¹⁵ Ω m².", "adhesion": "The work of adhesion parts two materials. A bare lead is left with a perfect, pure face, for which any atoms come from or go to its bulk. Each half keeps the stack's plane lattice, and was shaken and relaxed by r²SCAN, with no search for reconstructions. The energies are single points with 28 k-points and 0.15 eV of smearing, extrapolated to none, each with a search for lower electronic states, which tries other magnetic orders in r²SCAN only. PBEsol and RPBE use r²SCAN's structures, scaled evenly to their own mean volume of the two leads."}, "checks_and_errors": {"resistance": "This method missed its lab check. On sharp joins of 27 pairs of elemental metals, the main method differed from the resistances measured in cold, mostly sputtered multilayers by a factor of 1.8 on average, with 16 too high, and several off by over threefold. A magnet counted by a quarter of the sum of its two spins' resistances. Without the 4 pairs that mix most in those samples the mean factor was 1.6. Where two pairs' measurements differ by over 75%, it ordered them rightly 83% of the time. Through a layer of h-BN it was many orders of magnitude under the one measurement, whose transferred sheet may not have been in clean contact. We found no usable measurement for a conducting liner, a residue or a compound's join. As a second code, SIESTA with TBtrans repeated 88 of our smaller junctions in PBEsol, on the same structures and by the same formula. Of those, 53 had a liner or residue, and 81 were drawn at random. It gave no result on 2 more. It hadn't finished 2 more. Our DFT code's whole resistance differed from SIESTA's by a median 1.9%, and by at most 17%.", "adhesion": "Works of adhesion missed our lab check, on 12 similar pairs, nearly all with Cu. Clean cells at 0 K differed from the measurements, most of which were made hot, by 99% of their size on average (10 too high).", "our_tests_of_these_stacks": "In 12 stacks, longer leads with refined k-points moved the resistance by under 4%, but by 9% through graphene. In eight, denser k-points moved the work by under 1%. Relaxing 4 Å more of each lead moved the work by up to 3%, and the resistance by up to 4% in six joins and by 5, 9 and 21% through three crystalline films. In 12 joins drawn at random, a search of twice the effort from another seed found a form over 0.01 J/m² lower once, by 0.02 J/m². Another orientation can change both values far more. ", "limits": "A real join is often rough, mixed or contaminated. A small repeat has no widely spaced misfit dislocations, and fixes the crystals' orientation and strain."}, "layers_in_r²SCAN": {"lower Ru": {"crystal": "hcp", "surface_cells": 10, "principal_strains_in_the_plane_percent": [2.4, -2.2], "strain_along_the_normal_percent": -0.1}, "upper OsAl": {"crystal": "CsCl type", "surface_cells": 5, "principal_strains_in_the_plane_percent": [2.3, -2.3], "strain_along_the_normal_percent": 0.0, "least_angle_between_its_closest_rows_and_those_of_the_crystal_below_deg": 0}, "atoms_added_to_the_lower_and_the_upper_lead's_perfect_face": [0, 0]}, "resistance": {"by_method": {"r²SCAN": {"specific_resistance_fOhm_m2": 1.05, "conductance_per_fOhm_m2": 0.5829, "perfect_crystal's_ballistic_conductance_per_fOhm_m2": {"lower Ru": 1.68, "upper OsAl": 1.36}, "percent_of_channels_reflected": {"lower Ru": 65.2, "upper OsAl": 57.3}, "percent_that_must_reflect_for_want_of_a_channel_at_the_same_wavevector_of_this_cell": {"lower Ru": 24.0, "upper OsAl": 7.0}, "change_in_the_resistance_on_every_other_k_point_percent": 0.3}, "PBEsol": {"specific_resistance_fOhm_m2": 1.01, "conductance_per_fOhm_m2": 0.5976, "perfect_crystal's_ballistic_conductance_per_fOhm_m2": {"lower Ru": 1.67, "upper OsAl": 1.37}, "percent_of_channels_reflected": {"lower Ru": 64.1, "upper OsAl": 56.5}, "percent_that_must_reflect_for_want_of_a_channel_at_the_same_wavevector_of_this_cell": {"lower Ru": 23.0, "upper OsAl": 7.0}, "change_in_the_resistance_on_every_other_k_point_percent": 0.3}, "LAK": {"specific_resistance_fOhm_m2": 1.08, "conductance_per_fOhm_m2": 0.5727, "perfect_crystal's_ballistic_conductance_per_fOhm_m2": {"lower Ru": 1.68, "upper OsAl": 1.35}, "percent_of_channels_reflected": {"lower Ru": 66.0, "upper OsAl": 57.5}, "percent_that_must_reflect_for_want_of_a_channel_at_the_same_wavevector_of_this_cell": {"lower Ru": 25.0, "upper OsAl": 6.0}, "change_in_the_resistance_on_every_other_k_point_percent": 0.4}, "PBEsol+SOC": {"specific_resistance_fOhm_m2": 1.06, "conductance_per_fOhm_m2": 0.5679, "perfect_crystal's_ballistic_conductance_per_fOhm_m2": {"lower Ru": 1.65, "upper OsAl": 1.24}, "percent_of_channels_reflected": {"lower Ru": 65.6, "upper OsAl": 54.2}, "percent_that_must_reflect_for_want_of_a_channel_at_the_same_wavevector_of_this_cell": {"lower Ru": 29.0, "upper OsAl": 6.0}, "change_in_the_resistance_on_every_other_k_point_percent": -0.4}}, "range_across_methods_as_percent_of_their_mean": 6.6, "what_it_adds_to_a_via_of_10_by_10_nm_in_r²SCAN_ohm": 10.5, "specific_resistance_if_the_join_scattered_every_electron_at_random_from_r²SCAN's_leads_fOhm_m2": 0.665}, "adhesion": {"lower Ru | upper OsAl": {"work_of_adhesion_J_m2": {"r²SCAN": 4.92, "PBEsol": 5.16, "RPBE": 4.16}, "work_functions_of_the_parted_faces_in_r²SCAN_eV": {"lower half": 4.97, "upper half": 4.92}}}, "with_copper_for_comparison": {"Cu(111) | Ru(0001)": {"specific_resistance_fOhm_m2": {"r²SCAN": 1.05, "PBEsol": 1.06, "LAK": 1.04}, "work_of_adhesion_J_m2": {"r²SCAN": 3.33, "PBEsol": 3.56, "RPBE": 2.57}}, "Cu(111) | OsAl(110)": {"specific_resistance_fOhm_m2": {"r²SCAN": 1.07, "PBEsol": 1.05, "LAK": 1.12, "PBEsol+SOC": 1.09}, "work_of_adhesion_J_m2": {"r²SCAN": 3.47, "PBEsol": 3.64, "RPBE": 2.73}}}, "bonds_and_charges_in_r²SCAN": {"lower Ru | upper OsAl": {"spacing_of_the_two_first_layers_A": 2.23, "their_ranges_of_heights_A": [0.19, 0.12], "pairs_of_the_two_materials": {"Ru-Al": {"shortest_A": 2.62, "within_3.19_A": {"per_nm2": 23.6, "mean_A": 2.78}}, "Ru-Os": {"shortest_A": 2.56, "within_3.47_A": {"per_nm2": 28.4, "mean_A": 2.82}}}, "atoms_at_the_interface": {"lower Ru": {"Ru": {"atoms": 10, "mean_bader_charge_e": -0.18}}, "upper OsAl": {"Al": {"atoms": 5, "mean_bader_charge_e": 2.22}, "Os": {"atoms": 5, "mean_bader_charge_e": -1.76}}}}, "the leads' deeper relaxed planes": {"lower Ru": {"Ru": {"atoms": 20, "mean_bader_charge_e": 0.01}}, "upper OsAl": {"Al": {"atoms": 10, "mean_bader_charge_e": 2.28}, "Os": {"atoms": 10, "mean_bader_charge_e": -2.35}}}, "net_bader_charge_e_per_nm2": {"lower Ru": -2.7, "upper OsAl": 2.7}}, "structure": {"about": "The relaxed slab. Its first 20 atoms and its next 20 are perfect crystal, which the lower and the upper lead continue.", "cell_A": [[5.3004, 0.0, 0.0], [-1.5414, 11.9739, 0.0], [0.0, 0.0, 33.0]], "atoms_A": [["Ru", 0.003, 0.008, 8.63], ["Ru", 3.935, 2.403, 8.63], ["Ru", 2.567, 4.797, 8.63], ["Ru", 1.199, 7.192, 8.63], ["Ru", -0.17, 9.587, 8.63], ["Ru", 2.654, 0.008, 8.63], ["Ru", 1.285, 2.403, 8.63], ["Ru", -0.083, 4.797, 8.63], ["Ru", 3.849, 7.192, 8.63], ["Ru", 2.48, 9.587, 8.63], ["Ru", -0.205, 11.168, 6.5], ["Ru", -0.032, 1.589, 6.5], ["Ru", 3.9, 3.983, 6.5], ["Ru", 2.531, 6.378, 6.5], ["Ru", 1.163, 8.773, 6.5], ["Ru", 2.445, 11.168, 6.5], ["Ru", 2.618, 1.589, 6.5], ["Ru", 1.25, 3.983, 6.5], ["Ru", -0.119, 6.378, 6.5], ["Ru", 3.813, 8.773, 6.5], ["Al", 0.08, 8.717, 23.59], ["Al", 1.892, 11.112, 23.59], ["Al", -0.055, 1.532, 23.59], ["Al", 1.757, 3.927, 23.59], ["Al", 3.569, 6.322, 23.59], ["Os", -0.758, 11.112, 23.59], ["Os", 2.595, 1.532, 23.59], ["Os", 4.407, 3.927, 23.59], ["Os", 0.919, 6.322, 23.59], ["Os", 2.731, 8.717, 23.59], ["Al", 3.637, 9.914, 25.709], ["Al", 1.69, 0.335, 25.709], ["Al", 3.501, 2.73, 25.709], ["Al", 0.013, 5.125, 25.709], ["Al", 1.825, 7.519, 25.709], ["Os", 4.34, 0.335, 25.709], ["Os", 0.851, 2.73, 25.709], ["Os", 2.663, 5.125, 25.709], ["Os", -0.825, 7.519, 25.709], ["Os", 0.986, 9.914, 25.709], ["Ru", -0.255, 11.094, 15.024], ["Ru", -0.077, 1.592, 15.034], ["Ru", 3.941, 3.995, 15.02], ["Ru", 2.603, 6.399, 15.014], ["Ru", 1.094, 8.773, 14.967], ["Ru", 2.324, 11.109, 15.04], ["Ru", 2.612, 1.554, 15.09], ["Ru", 1.285, 4.041, 15.048], ["Ru", -0.076, 6.405, 14.914], ["Ru", 3.796, 8.747, 14.904], ["Ru", 5.285, 0.008, 12.893], ["Ru", 3.935, 2.38, 12.945], ["Ru", 2.597, 4.792, 12.887], ["Ru", 1.237, 7.158, 12.858], ["Ru", -0.191, 9.589, 12.871], ["Ru", 2.628, -0.004, 12.936], ["Ru", 1.297, 2.403, 12.906], ["Ru", -0.051, 4.763, 12.897], ["Ru", 3.867, 7.178, 12.84], ["Ru", 2.458, 9.58, 12.864], ["Ru", -0.213, 11.168, 10.759], ["Ru", -0.032, 1.591, 10.785], ["Ru", 3.911, 3.967, 10.751], ["Ru", 2.545, 6.358, 10.749], ["Ru", 1.162, 8.768, 10.755], ["Ru", 2.438, 11.176, 10.779], ["Ru", 2.619, 1.579, 10.765], ["Ru", 1.261, 3.972, 10.773], ["Ru", -0.104, 6.363, 10.738], ["Ru", 3.811, 8.766, 10.743], ["Al", -0.072, 5.089, 17.237], ["Al", 1.752, 7.511, 17.243], ["Al", 3.745, 9.95, 17.253], ["Al", 1.741, 0.362, 17.284], ["Al", 3.488, 2.715, 17.278], ["Os", -0.903, 7.484, 17.159], ["Os", 1.105, 9.992, 17.231], ["Os", 4.405, 0.369, 17.215], ["Os", 0.835, 2.708, 17.211], ["Os", 2.571, 5.063, 17.216], ["Al", 3.543, 6.322, 19.371], ["Al", 0.063, 8.707, 19.345], ["Al", 1.932, 11.135, 19.417], ["Al", -0.044, 1.538, 19.42], ["Al", 1.736, 3.914, 19.415], ["Os", 2.713, 8.725, 19.314], ["Os", -0.729, 11.117, 19.355], ["Os", 2.606, 1.536, 19.368], ["Os", 4.394, 3.927, 19.348], ["Os", 0.897, 6.311, 19.322], ["Al", 1.822, 7.518, 21.457], ["Al", 3.632, 9.912, 21.466], ["Al", 1.701, 0.334, 21.484], ["Al", 3.503, 2.732, 21.482], ["Al", 0.009, 5.124, 21.472], ["Os", 0.981, 9.902, 21.491], ["Os", 4.35, 0.334, 21.511], ["Os", 0.854, 2.73, 21.511], ["Os", 2.661, 5.132, 21.497], ["Os", -0.828, 7.522, 21.483]]}, "run_times": ["r²SCAN relaxation of a bulk crystal, in our DFT code (2 atoms): 13 s on 8 vCPUs (AMD EPYC).", "r²SCAN relaxation of a bulk crystal, in our DFT code (2 atoms): 5 s on 16 vCPUs (AMD EPYC).", "r²SCAN relaxation of the bulk crystals on their common plane lattice, in our DFT code (2 atoms): 171 s on 16 vCPUs (Intel Xeon).", "search for the stack's forms with the learned potentials PET-MAD-XS and PET-MAD, 2 runs (100 atoms): 505 to 544 s each on 16 vCPUs (AMD EPYC).", "r²SCAN relaxation of the stack, in our DFT code, 3 runs (100 atoms): 774 to 1,601 s each on 16 vCPUs (Intel Xeon).", "r²SCAN single point, in our DFT code, 3 runs (50 to 100 atoms): 930 to 4,399 s each on 16 vCPUs (Intel Xeon).", "r²SCAN relaxation of one of the parted halves, in our DFT code, 2 runs (50 atoms): 79 to 136 s each on 16 vCPUs (AMD EPYC, Intel Xeon).", "PBEsol relaxation of a bulk crystal, in our DFT code, 2 runs (2 atoms): 8 to 9 s each on 16 vCPUs (AMD EPYC).", "PBEsol single point, in our DFT code, 3 runs (50 to 100 atoms): 310 to 1,932 s each on 16 vCPUs (Intel Xeon).", "RPBE relaxation of a bulk crystal, in our DFT code, 2 runs (2 atoms): 6 to 9 s each on 16 vCPUs (AMD EPYC).", "RPBE single point, in our DFT code, 3 runs (50 to 100 atoms): 304 to 1,361 s each on 16 vCPUs (Intel Xeon).", "r²SCAN transmission in our DFT code (200 atoms): 111 s on one H100.", "PBEsol transmission in our DFT code (200 atoms): 78 s on one H100.", "LAK transmission in our DFT code (200 atoms): 138 s on one H100.", "PBEsol+SOC transmission in our DFT code (200 atoms): 382 s on one H100."]}